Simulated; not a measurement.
{"formula": "Ti8CN3", "space_group": "C2/m", "property": "magnetic moments under pressure", "method": {"name": "r²SCAN, from cells of slightly less and more volume with the shape and atoms relaxed, at 0 K", "program": "dft", "known_error": "In our tests of r²SCAN on three strongly magnetic metals, the net moment's fall with pressure was within 12% of the measured one in two of them, but three times too small in YFe₂, and in 29 crystals whose d ln m/d ln V was 1 or more, another meta-GGA found no magnetic order in half, and typically differed by a factor of two in the rest."}, "caution": "Some of these results are doubtful; see the notes after them.", "structure": {"cell": {"a": 9.617, "b": 6.013, "c": 7.092, "beta": 132.74}, "sites": [["Ti", "4i", 0.2124, 0, 0.6663], ["Ti", "4i", 0.2895, 0, 0.3356], ["Ti", "8j", 0.0382, 0.2514, 0.8325], ["C", "2a", 0, 0, 0], ["N", "2b", 0, 0.5, 0], ["N", "4f", 0.25, 0.25, 0.5]], "relaxed_in": "r²SCAN", "starting_structure": "a calculated one from the Alexandria database"}, "values": {"log_moment_slope_with_log_volume": 0.91, "hydrostatic_bulk_modulus_GPa": 174}, "ground_state": {"method": "r²SCAN", "program": "dft", "energy_above_hull_meV_per_atom": 37, "magnetic_order": "ferromagnetic", "kind_of_order_is_decided_in_this_method": false}, "notes_on_the_results": {"notes": ["With 2% less and more volume (steps of 0.02 in ln V), and the shape and atoms relaxed, in the same magnetic order, the pressure changes by +3.64 and −3.34 GPa, which is a bulk modulus of 174 GPa. Each 1% of volume changes a by 0.35%, b by 0.32% and c by 0.35%, and the angles too.", "The integral of the spin density's size, which is 0.20 μB per atom, changes by −2.24% when squeezed and by +1.41% when stretched, so d ln m/d ln V is 0.91. The net moment changes by −0.045 and +0.024 μB per formula unit.", "Its elastic constants didn't settle whether the structure is mechanically stable, and these results are for it with its symmetry kept.", "The remaining notes are on the crystal's structure and ground state.", "The magnetic order is undecided, since the lowest states are too close to rank with confidence. DFT often gives a metal weak moments that the real one lacks, so this one's may not be real."]}, "run_times": {"this_property": ["r²SCAN relaxation in a fixed cell, 7 runs (12 atoms, 576 k-points, spin-polarised): from 36 s (2 steps) to 64 s (4 steps) on 16 vCPUs (AMD EPYC), summing to 5.5 min."]}}